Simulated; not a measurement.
{"formula": "Fe4Rh2Pd3", "space_group": "P-3m1", "property": "magnetic ground state among collinear orders", "method": {"name": "r²SCAN", "program": "dft", "known_error": "On metals of V to Ni other than oxides and halides in our tests, it told rightly whether a magnet has a net moment or is an antiferromagnet in 82 of 96, made strong magnets' net moments 14% too large on average, and gave moments to 13 of 22 that have no magnetic order. Its competing phases and elements may have used any of our builds. Put on one zero, their energies agreed within 0.13 meV per atom in nine of ten, but about one magnetic run in fifty ended in another state."}, "notes": ["The moments are spins alone, and a site's is that within a sphere whose radius is about 0.4 of its atom's shortest bond.", "A label such as Fe1 counts that element's sites, in the structure's order.", "Moments that are too large can reverse the polarisation's sign, as they do in iron.", "r²SCAN puts the magnetic metals Cr, Fe and Co too low in energy beside many of their compounds, so one that has been made can seem unstable, most of all where that element is among its competing phases.", "In our tests r²SCAN made most magnetic metals' net moments too large, a few by over half. A weak moment can be several times too large, and even a large one may not be real."], "caution": "Some of these results are doubtful; see the notes after them.", "structure": {"cell": {"a": 4.276, "c": 7.871}, "sites": [["Fe", "2c", 0, 0, 0.3439], ["Fe", "2d", "1/3", "2/3", 0.1068], ["Rh", "2d", "1/3", "2/3", 0.7868], ["Pd", "1a", 0, 0, 0], ["Pd", "2d", "1/3", "2/3", 0.4232]], "relaxed_in": "r²SCAN", "starting_structure": "a calculated one from the Alexandria database"}, "values": {"magnetic_order": "ferromagnetic", "kind_of_order_is_decided_in_this_method": true, "net_moment_μB_per_formula_unit": 16.24, "magnetisation_T": 1.52, "site_moments_μB": {"Fe1": 3.33, "Fe2": 3.41, "Rh": 0.98, "Pd1": 0.4, "Pd2": 0.39}, "spin_polarisation_at_fermi_level_percent": -67, "list_of_orders": [{"order": "parallel spins", "energy_meV_per_magnetic_atom": 0}, {"order": "spins opposed in none of the Fe1–Fe1 pairs at 2.46 Å, 1/3 of the Fe2–Fe2 pairs at 2.99 Å, 1/3 of the Fe1–Fe2 pairs at 3.09 Å and 2/3 at 4.32 Å", "energy_meV_per_magnetic_atom": 61}, {"order": "spins opposed in none of the Fe1–Fe1 pairs at 2.46 Å, all of the Fe2–Fe2 pairs at 2.99 Å, none of the Fe1–Fe2 pairs at 3.09 Å and all at 4.32 Å", "energy_meV_per_magnetic_atom": 80}, {"order": "spins opposed in all of the Fe1–Fe1 pairs at 2.46 Å, 1/3 of the Fe2–Fe2 pairs at 2.99 Å, 1/3 of the Fe1–Fe2 pairs at 3.09 Å and 2/3 at 4.32 Å", "energy_meV_per_magnetic_atom": 117}]}, "ground_state": {"method": "r²SCAN", "program": "dft", "energy_above_hull_meV_per_atom": 77}, "notes_on_the_results": {"notes": ["By their coarse meshes of k-points, the list's energies can be several meV off.", "The polarisation is averaged over about 0.1 eV, and is negative since it favours the minority spin.", "The crystal's relaxation began in space group C2/m with 9 atoms in the primitive cell, and ended within 0.03 Å of the higher symmetry of space group P-3m1.", "This is the lowest state found from 19 collinear starts. The list's distances and energies, per Fe, are from rougher runs with fewer k-points, on the structure relaxed from parallel spins. With the two compared states relaxed and with the full k-points, the best other state lies 54 meV per Fe higher. The list leaves out further states, from +91 up.", "The ground state leaves out spin–orbit coupling, which is strong on Rh, and can change or remove the moments, and with them the order and any gap."]}}